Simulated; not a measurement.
{"formula": "Cs4PbBr6", "space_group": "R-3c", "property": "lattice thermal conductivity", "of": {"temperature_K": 600}, "method": {"name": "the phonons' Boltzmann equation with three-phonon, four-phonon and isotope scattering, and wave-like tunnelling between branches, on forces from r²SCAN+rVV10", "program": "The DFT code, phono3py 4.13 and FourPhonon 1.3, with our own scripts for the force constants", "known_error": "In our tests near 300 K, some in PBEsol, crystals that were too anharmonic for this method or had imaginary modes came out at 0.3 to 4 times the measured value."}, "notes": ["An element's sites are numbered in the order in which the structure lists them.", "Wavevectors q are in the reciprocal axes of the conventional cell.", "The vibrations are calculated without spin–orbit coupling, which can shift them with such heavy atoms.", "The remaining notes are on the crystal's structure and ground state.", "Without spin–orbit coupling, the gap in r²SCAN+rVV10 of a halide of Tl or Pb is typically about 10% too narrow.", "With spin–orbit coupling a gap in r²SCAN+rVV10 is usually too narrow, so it needn't be nearer the real one than the gap without."], "caution": "Some of these results are doubtful; see the notes after them.", "structure": {"cell": {"a": 13.597, "c": 17.244}, "sites": [["Cs", "6a", 0, 0, 0.25], ["Cs", "18e", 0.3769, 0, 0.25], ["Pb", "6b", 0, 0, 0], ["Br", "36f", 0.0297, 0.1948, 0.398]], "relaxed_in": "r²SCAN+rVV10", "starting_structure": "a measured one from the Crystallography Open Database"}, "values": {"conductivity_W_per_m_K": null}, "ground_state": {"method": "r²SCAN+rVV10", "program": "dft", "energy_above_hull_meV_per_atom": 0, "magnetic_order": "none"}, "notes_on_the_results": {"notes": ["The conductivity isn't settled, since in displacements as large as thermal motion's at 600 K the cubic forces are 48.2% of the harmonic ones, and we trust force constants of the lattice at rest only up to 30%. The fitted force constants give no imaginary phonon.", "Its phonons' widths are on average 17.1% of their frequencies, counting none as over 100%, where we trust this perturbation theory only up to 8%. Without four-phonon scattering, whose calculated rates are unsure once they are so high, the mean width would be 9.8%. The solution itself came to 0.20 W/(m K), as a mean over directions. That and the figures below may be far off, and count as no values. In our tests, crystals that were too anharmonic mostly came out at 0.4 to 0.9 times their measured conductivities, but CuI at 4 times. The force constants were fitted to the forces in 64 randomly displaced supercells, with Born charges found by perturbation theory with r²SCAN.", "By direction, the solution came to 0.18 W/(m K) in the plane of a and b, and 0.24 along c.", "The heat capacity is 0.99 MJ/(m³ K). In displacements as large as classical thermal motion's, the cubic forces are 48% of the harmonic ones. The strongest bonds set that figure, which says little of a loosely held atom. Over all the modes, most of which carry little heat, the phonons' widths are on average 17.1% of their frequencies, and would be 9.8% without four-phonon scattering. Four-phonon collisions make 20% of the scattering of those that carry the heat.", "Half of the heat is carried by phonons below 19 cm⁻¹, and nine tenths below 54, in a spectrum that reaches 131. Half is carried by free paths of over 3.0 nm, in modes that hold 0.95% of the heat capacity. Half is carried by phonons that are faster than 1.1 km/s, and half by those that live longer than 2.6 ps. These medians follow whichever modes still carry the heat, so more scattering can raise them.", "By frequency, in steps of 10 cm⁻¹ from zero, the shares of the heat are 21, 32, 22, 9, 5, 3, 1, 1 and 1%, with 4% above 90. By branch, counted from the lowest at each wavevector, the first 6 carry 21, 21, 19, 6, 8 and 2%, and the other 60 together 22%.", "These are the 8 modes with the largest shares of the heat on this mesh of 375 wavevectors, each with its number of equivalent wavevectors, its frequency, speed and lifetime, and their joint share: branch 3 at q = (1/5, 0, 0), ×6, 13 cm⁻¹, 2.1 km/s, 5.6 ps, 5.1%; branch 3 at q = (0, 0, 1/5), ×2, 10 cm⁻¹, 2.5 km/s, 13 ps, 3.5%; branch 2 at q = (1/5, 0, 0), ×6, 8 cm⁻¹, 1.4 km/s, 8.2 ps, 3.4%; branch 3 at q = (1/5, 0, 1/5), ×6, 16 cm⁻¹, 2.2 km/s, 4.0 ps, 3.2%; branch 1 at q = (1/5, 0, 0), ×6, 7 cm⁻¹, 1.2 km/s, 11 ps, 3.1%; branch 3 at q = (0, 1/5, 1/5), ×6, 16 cm⁻¹, 2.2 km/s, 3.6 ps, 2.9%; branch 1 at q = (1/5, 0, 1/5), ×6, 9 cm⁻¹, 1.2 km/s, 9.2 ps, 2.3%; branch 1 at q = (0, 1/5, 1/5), ×6, 9 cm⁻¹, 1.2 km/s, 10 ps, 2.2%. The modes nearest Γ also stand for the longer waves that the mesh misses, so their shares, and those of the lowest frequencies, depend on the mesh. The four-phonon rates are sampled at random, so the lifetime and share of a mode that is scattered mostly that way can be far off.", "It would be 10% higher without four-phonon scattering, the same with one isotope of each element, and the same by relaxation times. Tunnelling between modes gives 63% of it, or 0.13 W/(m K), which is left out of the shares of the heat above. Our own correction for the longest sound waves, which phono3py's mesh samples poorly, gives 5% of the conductivity. In grains of 100 nm, whose walls scatter every phonon, it is 0.19 W/(m K), or 95% as much. That includes 0.13 W/(m K) of tunnelling, which was calculated again with the walls' scattering added to the modes' widths. Of the heat in those grains, tunnelling aside, half is carried below 20 cm⁻¹ and nine tenths below 55, and the lowest three branches carry 59%. With tunnelling, the conductivity within such a grain is 0.17 W/(m K) along a, 0.17 along b and 0.23 along c. Tunnelling isn't calculated again for the mean values without four-phonon scattering and with one isotope of each element, but is held at 0.13 W/(m K).", "By the fitted force constants, the lowest optical mode at Γ is 19 cm⁻¹, with 67% of its kinetic energy on Cs (48% on Cs1 and 18% on Cs2) and 33% on Br; and the lowest mode of the waves that double the cell, at q = (1/2, 0, 1/2), is 19 cm⁻¹, with 53% of its kinetic energy on Cs (29% on Cs2 and 24% on Cs1), 35% on Br and 12% on Pb. Under 40 cm⁻¹ the fit can be off by tens of cm⁻¹, and can hide a weak instability. A mode can be low because its atoms are heavy, so these shares needn't show which atom is held most loosely.", "At 600 K its phonons are strongly damped. Heat then also shifts their frequencies, which is left out, and can change the value by a third or more.", "A separate calculation of its harmonic spectrum, by frozen waves, found no imaginary mode at its own wavevectors."]}, "run_times": {"this_property": ["Drawing of randomly displaced supercells: 2 s on 4 vCPUs (AMD EPYC).", "r²SCAN+rVV10 single point, 68 runs: from 8 s (66 atoms, 1 k-point) to 45 s (110 atoms, 4 k-points) on 16 vCPUs, summing to 20 min.", "r²SCAN DFPT permittivity and Born charges with their ground state (22 atoms, 3×3×3 k-mesh, further k-points of its own for the field's response): 25 s on 16 vCPUs (AMD EPYC).", "phono3py and FourPhonon, phonon Boltzmann transport with three-phonon scattering and randomly sampled four-phonon processes, after a fit of force constants to given forces (22 atoms, 375 three-phonon q-points): 4.8 min on 16 vCPUs (AMD EPYC).", "Together these used 6.7 vCPU-hours."]}}